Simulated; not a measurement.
{"formula": "La2YGe2", "space_group": "C2/m", "property": "orbital make-up of the electronic states", "method": {"name": "r²SCAN, with Löwdin's projections of the states", "program": "our DFT code", "known_error": "In our tests on 61 crystals, our DFT code and VASP agreed within 0.05 eV on a centre and 1 point on a share nine times in ten, but another choice of orbitals often changes a share by 10 to 60% of itself, and typically moves a centre by 0.1 eV, or by 0.3 for an early metal's d and 0.7 for a metal's p."}, "notes": ["Our DFT code projects the states on free atoms' orbitals, made orthogonal by Löwdin's method, and our own script averages over energy, so counts and shares are approximate.", "The remaining notes are on the crystal's structure and ground state.", "r²SCAN can give a metal moments that are too large, or that the real one lacks, and can choose the wrong order."], "values": {"filled_shells": null, "shares_at_the_fermi_level_percent": null}, "structure": {"cell": {"a": 12.872, "b": 4.457, "c": 11.248, "beta": 118.38}, "sites": [["La", "4i", 0.0196, 0, 0.1875], ["La", "4i", 0.1766, 0, 0.5961], ["Y", "4i", 0.2789, 0, 0.1305], ["Ge", "4i", 0.3838, 0, 0.9428], ["Ge", "4i", 0.4896, 0, 0.6113]], "relaxed_in": "r²SCAN", "starting_structure": "a calculated one from the Alexandria database"}, "ground_state": {"method": "r²SCAN", "program": "our DFT code", "energy_above_hull_meV_per_atom": 96, "magnetic_order": "antiferromagnetic"}, "notes_on_the_results": {"notes": ["A run for this analysis departs from the ground state's: a moment differs by 0.27 μB. So one of the two isn't converged, or they are in different states. For that reason its figures, which follow, don't count as the crystal's values. Filled states per atom, of the shells that this analysis covers, with their centre, and in brackets their mean energies around the 10% and the 90% mark: La 5d, 2.1 electrons at −1.46 eV (−5.51 to −0.19); La 4f, 0.1 electrons at −1.31 eV (−4.07 to −0.20); Y 4d, 2.0 electrons at −1.65 eV (−5.70 to −0.27); Ge 4s, 1.4 electrons at −8.18 eV (−9.32 to −6.28); Ge 4p, 3.0 electrons at −2.06 eV (−3.83 to −0.91). Energies are from the Fermi level, and states are counted down to −12 eV, or −17 for La 5d, Y 4d, Ge 4s and Ge 4p. A shell may have gaps between its marks, and a little weight in a distant band can pull either one far out. The d shells of La and Y are wide enough to take in part of their neighbours' states, so their counts can be too high. The f shell of La is empty in the free atom, so what is counted in it is mixed in from other states, and depends much on the projection.", "A run for this analysis departs from the ground state's: a moment differs by 0.27 μB. So one of the two isn't converged, or they are in different states. For that reason its figures, which follow, don't count as the crystal's values. States at the Fermi level, per eV and per atom of each element: La 5d 0.552, La 4f 0.034, Y 4d 0.361, Ge 4s 0.009 and Ge 4p 0.107. So the states there are 56% La 5d, 3% La 4f, 18% Y 4d, 1% Ge 4s, 11% Ge 4p and 11% in other orbitals. The d shells of La and Y are wide enough to take in part of their neighbours' states, so their shares can be too high. The f shell of La is empty in the free atom, so its share depends much on the projection. All the states, of both spins, per eV and atom: 0.396 at the Fermi level. Below it they average 0.827 over 0.3 eV and 0.772 over 1.5 eV, and above it 0.708 and 0.879. Averaged over about 0.1 eV, the curve that gives those means has 0.701 at its own Fermi level, so the figures at the Fermi level depend much on how the states are smeared and sampled. Within 1.5 eV of the Fermi level, and averaged over about 0.1 eV, that density is highest (1.19) at the upper end of that range. It is lowest (0.55) at −0.50 eV.", "The remaining notes are on the crystal's structure and ground state.", "Another structure of this formula, one from Alexandria in space group P4/mbm, lies 57 meV per atom below the crystal."]}, "run_times": {"this_property": ["Our DFT code, r²SCAN single point with density of states, 4 runs (20 atoms, 1,024-point k-mesh for the density of states, spin-polarised): from 14 min (243 k-points) to 40 min (507 k-points) on 16 vCPUs (Intel Xeon), summing to 1.7 h."]}}